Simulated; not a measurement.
{"material": "amorphous SiO₂/largely crystalline HfO₂ with an oxide layer of 75% Sc and 25% Ge", "family": "dipole layers between amorphous silica and largely crystalline hafnia", "design": {"dopant": "Ge", "codopant": "Sc", "share": 75}, "added_cations_1e14_per_cm2": {"Ge": 1.81, "Sc": 5.44}, "method": "Learned potentials made this structure. NEP89 quenched the two films, and PET-MAD relaxed them, and then, with every mass set to 25 u, melted the middle of the stack at 5000 K, held it at 3200 K for 4.5 ps, cooled it to 1400 K in 9 ps and then to 100 K, and relaxed it. r²SCAN at 500 eV (PAW, Γ point, dipole correction) then relaxed it for up to 12 steps, towards 0.12 eV/Å. Atoms tagged 0 stayed where the potentials put them, and those tagged 2 moved as one body. The undoped stacks' and crystalline oxides' values were calculated beforehand in the DFT code, with the same PAW files. A threshold shift is the vacuum step of a blank, which is the same stack with a layer of HfO₂, less this stack's.", "check_against_measurements": "This method missed its check: for six elements, differences between mean shifts were 0.32 V off, where 0.25 was allowed and predicting no change gives 0.44. That supports a large change's direction, and not its size. The other quantities are unchecked. No measured shift was compared for Ge. Measured with Sc alone, in other stacks: −0.05 V for a whole film of its oxide, with fixed charge taken out (Adachi et al., ECS Transactions 11(4), 157, 2007).", "limits": "There is no silicon channel, gate metal or fixed charge, and the layer was put at the interface by hand. The potentials have no explicit long-range electrostatics. PET-MAD's energies favour large dipoles more than r²SCAN's do, so it probably exaggerates differences between layers. The slab's free faces can set its gap. The melt's height is fixed by an assumed volume for each oxide, which the added thickness mostly repeats.", "note": "This is one small glass. Its step scatters from glass to glass by 0.6 to 1.2 V, depending on the layer, so only the mean of many is a prediction. A state's shares are as the DFT code divides it among the atoms, and another division would give other shares.", "zero_of_the_shifts": "The blank only adds HfO₂ to HfO₂, which should shift nothing, yet its vacuum step lies 0.26 ± 0.05 V from that of the stack with no layer, for an unknown cause. So the zero of these shifts is unsure by about that much, and those from the blank were mostly more negative than the measured ones. This layer's mean shift is negative from the blank and positive from the stack with no layer, so the calculation doesn't show which way it moves a threshold.", "threshold_shift_of_all_cells_V": {"mean": -0.05, "standard_error": 0.074, "cells": 128, "mean_from_the_stack_with_no_layer": 0.215}, "r2SCAN": {"vacuum_step_hafnia_less_silica_eV": -2.558, "slab_gap_eV": 3.902, "highest_filled_state_shares": {"O": 0.96, "Si": 0.03, "Hf": 0.01, "Sc": 0.01, "Ge": 0.0}, "lowest_empty_state_shares": {"O": 0.47, "Si": 0.0, "Hf": 0.19, "Sc": 0.11, "Ge": 0.22}, "threshold_shift_V": 0.988, "largest_force_left_eV_per_angstrom": 0.046, "dopants": {"Ge": {"effective_coordination_number": 4.35, "oxygen_bond_angstrom": 1.809, "share_of_its_oxygens_on_Si": 0.0, "share_of_its_oxygens_on_Hf": 0.78}, "Sc": {"effective_coordination_number": 5.21, "oxygen_bond_angstrom": 2.099, "share_of_its_oxygens_on_Si": 0.3, "share_of_its_oxygens_on_Hf": 0.74}}, "Si_O_Si_bridges": 42, "oxygens_on_one_Si": 12, "O_O_bonds": 0}, "structure_from_the_learned_potentials": {"cell_angstrom": [10.5, 10.5, 29.0], "elements": "O Si Si O O Si Si O O Si O O O O O O Si Si O O O O O Si O O O O O Si O O Si Si Si O O O O O Si O Si O O Si O Si O O O O O O Si Si Si O Si O Si O O O O O Si Si Si O O O O O O O Hf O O Hf Hf O Hf O Hf O O Hf O O O Hf O O Hf O Hf O O Hf O O O O Hf O O O Hf Hf O O O Hf O Hf O Hf O O O Hf O Hf O Hf O O O Hf O O Hf O O Hf O Hf O O O Hf O O O O Sc Sc O O O O Ge Sc O Sc O O Sc Ge O O Sc O O", "tags": "011101101001001000001100111100000101100011010011010001100011010011011000122121121211212112122221111211222212211222212111211221121211122122112122111111111111111111111", "positions_angstrom": [[3.617, 1.126, 7.541], [1.671, 1.243, 10.967], [8.427, 1.191, 11.913], [8.291, 1.189, 10.329], [2.63, 7.328, 5.714], [6.894, 5.598, 11.867], [5.908, 2.67, 11.913], [6.095, 4.151, 5.951], [6.809, 9.359, 15.936], [1.507, 3.139, 6.337], [9.418, 0.23, 6.168], [2.022, 8.167, 10.249], [2.141, 4.634, 6.098], [0.182, 6.115, 6.16], [6.528, 4.103, 12.333], [10.441, 2.784, 6.004], [6.279, 2.517, 6.141], [1.749, 6.162, 6.49], [7.219, 9.412, 7.019], [8.988, 1.961, 8.091], [2.76, 8.413, 13.029], [1.434, 2.269, 12.143], [2.459, 2.173, 5.44], [8.832, 9.543, 7.12], [7.328, 8.942, 13.431], [4.399, 8.686, 11.041], [8.65, 8.007, 10.958], [1.356, 6.607, 14.079], [9.32, 8.074, 6.724], [2.61, 7.685, 8.81], [4.846, 8.746, 6.481], [6.202, 2.205, 7.74], [6.778, 5.261, 6.941], [8.652, 8.677, 12.465], [9.443, 6.507, 7.096], [0.376, 1.066, 9.973], [7.104, 6.405, 13.236], [1.699, 2.822, 7.932], [9.465, 6.393, 8.727], [7.808, 2.2, 5.689], [0.075, 6.401, 13.071], [5.765, 6.388, 10.982], [3.26, 8.761, 6.257], [0.077, 6.296, 11.408], [5.09, 1.649, 5.425], [9.194, 1.832, 6.466], [5.956, 2.711, 10.298], [2.835, 8.892, 11.501], [9.324, 9.931, 8.619], [8.186, 5.468, 10.88], [3.969, 6.852, 9.123], [2.619, 8.9, 7.735], [6.53, 4.688, 8.441], [2.191, 10.352, 11.575], [6.642, 4.332, 16.141], [3.077, 2.262, 8.568], [6.088, 8.315, 7.387], [6.265, 6.781, 6.897], [9.276, 6.562, 10.393], [4.511, 2.541, 12.675], [3.602, 1.123, 5.91], [7.515, 2.991, 16.129], [8.343, 5.433, 6.597], [1.749, 6.509, 8.098], [9.073, 10.246, 12.329], [9.645, 7.734, 13.362], [5.746, 3.326, 8.818], [9.445, 0.921, 9.252], [5.082, 7.545, 10.102], [5.972, 8.356, 9.02], [3.092, 10.142, 5.407], [4.138, 3.494, 8.668], [5.324, 4.24, 15.231], [0.178, 7.858, 21.569], [0.227, 9.61, 23.524], [1.15, 7.99, 17.918], [1.593, 9.608, 22.049], [3.522, 0.237, 18.468], [9.179, 9.718, 19.567], [6.842, 2.601, 22.068], [10.264, 7.998, 19.398], [5.43, 0.856, 21.579], [6.678, 7.493, 14.846], [3.561, 8.054, 18.573], [9.433, 4.352, 23.16], [1.299, 6.064, 19.886], [8.285, 9.606, 23.589], [10.354, 4.383, 19.423], [3.963, 2.549, 19.567], [7.953, 4.351, 21.781], [8.894, 7.876, 17.812], [6.841, 6.102, 22.067], [3.028, 9.606, 23.584], [8.287, 6.105, 23.589], [1.592, 2.607, 22.047], [6.233, 9.572, 19.864], [5.278, 7.677, 19.537], [6.158, 0.768, 17.802], [9.3, 6.202, 19.697], [6.845, 9.603, 22.063], [1.344, 9.721, 19.725], [6.489, 2.592, 19.864], [5.471, 2.601, 23.54], [5.426, 4.351, 21.581], [1.591, 6.108, 22.049], [2.708, 7.858, 21.765], [8.909, 4.441, 17.981], [7.956, 7.853, 21.776], [9.432, 7.854, 23.159], [5.084, 4.285, 19.45], [6.314, 4.444, 17.812], [5.427, 7.847, 21.581], [8.286, 2.601, 23.593], [9.434, 0.855, 23.158], [5.472, 6.1, 23.54], [4.117, 2.83, 14.608], [0.176, 4.357, 21.568], [10.31, 0.927, 19.429], [9.266, 2.625, 19.702], [2.885, 9.384, 16.312], [0.229, 2.607, 23.525], [2.503, 2.649, 18.094], [2.481, 6.312, 16.282], [4.175, 4.355, 23.162], [5.471, 9.604, 23.53], [2.566, 6.119, 18.314], [7.332, 5.854, 16.025], [2.71, 0.856, 21.763], [8.886, 1.017, 17.724], [4.175, 7.854, 23.162], [4.074, 6.008, 19.771], [4.773, 7.493, 14.868], [5.192, 0.918, 19.521], [2.706, 4.36, 21.765], [0.228, 6.105, 23.526], [2.851, 7.813, 14.917], [0.181, 0.861, 21.567], [4.176, 0.854, 23.16], [6.607, 6.036, 19.911], [3.49, 1.956, 16.426], [7.958, 0.854, 21.773], [7.849, 6.179, 18.211], [3.029, 2.607, 23.576], [3.029, 6.108, 23.581], [2.901, 1.691, 10.026], [5.357, 1.055, 14.863], [7.783, 2.712, 18.178], [0.266, 3.018, 13.47], [3.625, 4.374, 17.975], [0.08, 2.843, 15.562], [9.189, 0.418, 15.165], [1.306, 2.573, 19.834], [9.999, 1.403, 16.325], [7.586, 9.505, 17.94], [1.168, 4.372, 17.782], [1.162, 4.926, 15.485], [9.191, 2.361, 12.628], [6.861, 1.377, 12.457], [7.259, 0.272, 14.563], [2.381, 9.329, 18.152], [6.383, 7.712, 17.928], [2.336, 3.752, 14.524], [4.608, 0.24, 16.459], [0.871, 1.13, 17.573], [10.197, 4.961, 13.753]]}, "structure_after_r2SCAN": {"cell_angstrom": [10.5, 10.5, 29.0], "elements": "O Si Si O O Si Si O O Si O O O O O O Si Si O O O O O Si O O O O O Si O O Si Si Si O O O O O Si O Si O O Si O Si O O O O O O Si Si Si O Si O Si O O O O O Si Si Si O O O O O O O Hf O O Hf Hf O Hf O Hf O O Hf O O O Hf O O Hf O Hf O O Hf O O O O Hf O O O Hf Hf O O O Hf O Hf O Hf O O O Hf O Hf O Hf O O O Hf O O Hf O O Hf O Hf O O O Hf O O O O Sc Sc O O O O Ge Sc O Sc O O Sc Ge O O Sc O O", "tags": "011101101001001000001100111100000101100011010011010001100011010011011000122121121211212112122221111211222212211222212111211221121211122122112122111111111111111111111", "positions_angstrom": [[3.617, 1.126, 7.541], [1.611, 1.224, 10.984], [8.284, 1.133, 11.796], [8.094, 1.054, 10.221], [2.63, 7.328, 5.714], [6.834, 5.562, 11.822], [5.827, 2.695, 11.87], [6.095, 4.151, 5.951], [6.433, 9.303, 15.746], [1.507, 3.139, 6.337], [9.418, 0.23, 6.168], [1.966, 8.12, 10.223], [2.141, 4.634, 6.098], [0.182, 6.115, 6.16], [6.427, 4.103, 12.376], [10.441, 2.784, 6.004], [6.279, 2.517, 6.141], [1.749, 6.162, 6.49], [7.219, 9.412, 7.019], [8.988, 1.961, 8.091], [2.616, 8.344, 12.937], [1.46, 2.118, 12.299], [2.459, 2.173, 5.44], [8.832, 9.543, 7.12], [7.054, 8.924, 13.274], [4.357, 8.674, 11.027], [8.462, 7.949, 10.891], [1.107, 6.566, 13.958], [9.32, 8.074, 6.724], [2.61, 7.685, 8.81], [4.846, 8.746, 6.481], [6.202, 2.205, 7.74], [6.778, 5.261, 6.941], [8.426, 8.656, 12.381], [9.443, 6.507, 7.096], [0.246, 1.124, 10.082], [7.099, 6.409, 13.149], [1.699, 2.822, 7.932], [9.465, 6.393, 8.727], [7.808, 2.2, 5.689], [-0.19, 6.405, 12.999], [5.704, 6.36, 10.964], [3.26, 8.761, 6.257], [-0.061, 6.303, 11.365], [5.09, 1.649, 5.425], [9.194, 1.832, 6.466], [6.005, 2.74, 10.282], [2.78, 8.857, 11.439], [9.324, 9.931, 8.619], [8.101, 5.394, 10.815], [3.969, 6.852, 9.123], [2.619, 8.9, 7.735], [6.53, 4.688, 8.441], [2.157, 10.314, 11.495], [6.166, 4.107, 15.821], [3.077, 2.262, 8.568], [6.088, 8.315, 7.387], [6.265, 6.781, 6.897], [9.156, 6.535, 10.342], [4.352, 2.545, 12.433], [3.602, 1.123, 5.91], [7.027, 2.748, 15.788], [8.343, 5.433, 6.597], [1.749, 6.509, 8.098], [8.909, 10.197, 12.222], [9.435, 7.759, 13.309], [5.746, 3.326, 8.818], [9.37, 0.912, 9.258], [5.072, 7.546, 10.09], [5.972, 8.356, 9.02], [3.092, 10.142, 5.407], [4.138, 3.494, 8.668], [4.816, 4.01, 14.97], [-0.349, 7.664, 21.259], [-0.301, 9.415, 23.214], [0.687, 7.804, 17.62], [1.065, 9.413, 21.739], [3.037, 0.082, 18.206], [8.699, 9.512, 19.252], [6.314, 2.406, 21.758], [9.781, 7.781, 19.072], [4.903, 0.661, 21.269], [6.446, 7.43, 14.716], [3.07, 7.916, 18.394], [8.906, 4.157, 22.85], [0.776, 5.907, 19.616], [7.758, 9.411, 23.279], [9.851, 4.181, 19.116], [3.472, 2.37, 19.272], [7.425, 4.156, 21.471], [8.42, 7.658, 17.479], [6.314, 5.907, 21.757], [2.501, 9.411, 23.273], [7.76, 5.91, 23.279], [1.065, 2.412, 21.736], [5.757, 9.384, 19.542], [4.827, 7.491, 19.217], [5.693, 0.681, 17.528], [8.8, 5.997, 19.382], [6.317, 9.408, 21.753], [0.854, 9.536, 19.433], [5.997, 2.413, 19.587], [4.944, 2.406, 23.23], [4.898, 4.156, 21.271], [1.064, 5.913, 21.739], [2.18, 7.664, 21.455], [8.428, 4.211, 17.675], [7.429, 7.658, 21.466], [8.904, 7.659, 22.849], [4.61, 4.091, 19.14], [5.844, 4.194, 17.5], [4.9, 7.652, 21.27], [7.759, 2.406, 23.283], [8.906, 0.66, 22.848], [4.945, 5.905, 23.23], [3.598, 2.66, 14.256], [-0.351, 4.162, 21.258], [9.826, 0.735, 19.114], [8.759, 2.412, 19.4], [2.506, 9.222, 16.083], [-0.299, 2.412, 23.215], [2.034, 2.487, 17.794], [2.216, 6.172, 16.117], [3.647, 4.16, 22.851], [4.944, 9.409, 23.22], [2.118, 5.953, 18.101], [6.887, 5.611, 15.764], [2.182, 0.661, 21.453], [8.447, 0.826, 17.407], [3.647, 7.66, 22.851], [3.616, 5.83, 19.499], [4.567, 7.297, 14.657], [4.697, 0.747, 19.225], [2.178, 4.165, 21.455], [-0.3, 5.91, 23.216], [2.642, 7.644, 14.757], [-0.347, 0.666, 21.257], [3.649, 0.659, 22.85], [6.123, 5.833, 19.595], [2.992, 1.811, 16.125], [7.431, 0.659, 21.463], [7.365, 5.95, 17.895], [2.502, 2.412, 23.266], [2.502, 5.914, 23.27], [2.803, 1.733, 10.03], [4.85, 0.885, 14.558], [7.274, 2.473, 17.868], [0.056, 3.032, 13.312], [3.153, 4.197, 17.713], [-0.278, 2.709, 15.343], [8.79, 0.33, 14.841], [0.8, 2.395, 19.521], [9.601, 1.249, 16.028], [7.132, 9.329, 17.681], [0.704, 4.263, 17.517], [0.782, 4.908, 15.343], [9.104, 2.37, 12.298], [6.75, 1.388, 12.435], [6.828, 0.256, 14.358], [1.908, 9.166, 17.876], [5.91, 7.504, 17.585], [1.93, 3.77, 14.33], [4.141, 0.14, 16.18], [0.436, 0.922, 17.285], [9.87, 4.977, 13.672]]}, "run_times": ["melt and quench of 2 cells with the learned potential PET-MAD, 64 runs (165 atoms): 1,991 to 5,880 s each on 4 vCPUs (AMD EPYC, Intel Xeon).", "r²SCAN relaxation, 128 runs (165 atoms): 129 to 1,307 s each on 16 vCPUs (AMD EPYC, Intel Xeon).", "HSE06 single point, 4 runs (165 atoms): 437 to 1,139 s each on 16 vCPUs (AMD EPYC, Intel Xeon)."]}